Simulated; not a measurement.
{"formula": "Sr4GaP4", "space_group": "P4_2/nmc", "property": "electric field gradients and quadrupole couplings", "method": {"name": "r²SCAN+rVV10", "program": "dft", "known_error": "In our tests on 74 crystals, 83 quadrupole couplings of various elements lay typically 10% from the measured ones, and within 25% four times in five, though small ones can be far off."}, "notes": ["The gradients are for atoms at rest. Vzz is the tensor's principal value of largest size. A coupling is the size of eQVzz/h, for the isotope's tabulated quadrupole moment Q (Stone, IAEA, INDC(NDS)-0833, 2021)."], "caution": "Some of these results are doubtful; see the notes after them.", "structure": {"origin_choice": 2, "cell": {"a": 8.738, "c": 6.37}, "sites": [["Sr", "8g", 0.25, 0.0179, 0.5608], ["Ga", "2a", 0.75, 0.25, 0.75], ["P", "8g", 0.25, 0.5195, 0.0455]], "relaxed_in": "r²SCAN+rVV10", "starting_structure": "a calculated one from the Alexandria database"}, "values": {"sites": {"Sr": {"Vzz_1e21_V_per_m2": -2.76, "asymmetry": 0.44, "isotope": "87Sr", "quadrupole_coupling_size_MHz": 20.4, "highest_NQR_line_MHz": 3.34}, "Ga": {"Vzz_1e21_V_per_m2": 0.92, "asymmetry": 0.0, "Vzz_axis": "along c", "isotope": "69Ga", "quadrupole_coupling_size_MHz": 3.81, "highest_NQR_line_MHz": 1.9}, "P": {"Vzz_1e21_V_per_m2": 5.15, "asymmetry": 0.26}}}, "ground_state": {"method": "r²SCAN+rVV10", "program": "dft", "energy_above_hull_meV_per_atom": 77, "magnetic_order": "none"}, "notes_on_the_results": {"notes": ["By Löwdin's projections, Ga's p orbital along the axis of Vzz holds 0.67 electrons, and the two across it 0.68 each on average. These counts move charge from anions to cations, so they compare only between sites with like neighbours, and to about 0.03 electron. In our tests an imbalance of under 0.2 electron followed the gradient poorly.", "At Sr and P, a coarser mesh of k-points may change the gradient by up to a quarter, or by 0.04 × 10²¹ V/m² where it is small."]}, "run_times": {"this_property": ["r²SCAN+rVV10 single point with electric field gradients, 2 runs (18 atoms): 9 s (180 k-points) and 26 s (384 k-points) on 16 vCPUs.", "r²SCAN+rVV10 single point (18 atoms, 180 k-points): 19 s on 16 vCPUs (Intel Xeon).", "Together these used 14 vCPU-minutes."]}}